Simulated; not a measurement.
{"formula": "Sc4CoCu2Zn", "space_group": "R-3m", "property": "electric field gradients and quadrupole couplings", "method": {"name": "r²SCAN", "program": "dft", "known_error": "In our tests on 74 crystals, none a known magnet or with a U, 83 quadrupole couplings lay typically 10% from the measured ones, but small ones can be far off, and in four salts with nearly degenerate d orbitals Fe's Mössbauer splittings were mostly 1.6 to 3 times too large."}, "notes": ["The gradients are for atoms at rest. Vzz is the tensor's principal value of largest size. A coupling is the size of eQVzz/h, for the isotope's tabulated quadrupole moment Q (Stone, IAEA, INDC(NDS)-0833, 2021). A site's number counts its element's sites in the structure's order.", "The gradients are those of the magnetic state, whose order, uneven filling of the orbitals or slight distortion can give a site a gradient or an asymmetry that the structure's symmetry forbids. Where it makes a site's atoms differ, the largest is given. An NQR line leaves out the hyperfine field of that order, which would split it.", "The remaining notes are on the crystal's structure and ground state.", "r²SCAN puts the magnetic metals Cr, Fe and Co too low in energy beside many of their compounds, so one that has been made can seem unstable, most of all where that element is among its competing phases.", "r²SCAN can give a metal moments that are too large, or that the real one lacks, and can choose the wrong order."], "caution": "Some of these results are doubtful; see the notes after them.", "values": {"sites": {"Sc1": {"Vzz_1e21_V_per_m2": -0.7, "asymmetry": 0.0, "isotope": "45Sc", "quadrupole_coupling_size_MHz": 3.71, "highest_NQR_line_MHz": 0.795}, "Sc2": {"Vzz_1e21_V_per_m2": 0.51, "asymmetry": 0.0, "isotope": "45Sc", "quadrupole_coupling_size_MHz": 2.71, "highest_NQR_line_MHz": 0.58}, "Co": {"Vzz_1e21_V_per_m2": 1.2, "asymmetry": 0.0, "isotope": "59Co", "quadrupole_coupling_size_MHz": 12.2, "highest_NQR_line_MHz": 2.6}, "Cu": {"Vzz_1e21_V_per_m2": -0.51, "asymmetry": 0.0, "Vzz_axis": "along c (towards a neighbouring Sc)", "isotope": "63Cu", "quadrupole_coupling_size_MHz": 2.7, "highest_NQR_line_MHz": 1.35}, "Zn": {"Vzz_1e21_V_per_m2": -0.4, "asymmetry": 0.0, "isotope": "67Zn", "quadrupole_coupling_size_MHz": 1.19, "highest_NQR_line_MHz": 0.358}}}, "structure": {"cell": {"a": 4.578, "c": 22.496}, "sites": [["Sc", "6c", 0, 0, 0.1204], ["Sc", "6c", 0, 0, 0.3711], ["Co", "3a", 0, 0, 0], ["Cu", "6c", 0, 0, 0.2492], ["Zn", "3b", 0, 0, 0.5]], "relaxed_in": "r²SCAN", "starting_structure": "a calculated one from the Alexandria database"}, "ground_state": {"method": "r²SCAN", "program": "dft", "energy_above_hull_meV_per_atom": 26, "magnetic_order": "ferromagnetic"}, "notes_on_the_results": {"notes": ["By Löwdin's projections, Cu's d orbitals hold 9.69 electrons, and dxy + dx²−y² − (dxz + dyz)/2 − dz² is 0.00, with z along the axis of Vzz. These counts move charge from anions to cations, so they compare only between sites with like neighbours, and to about 0.03 electron. A positive imbalance makes Vzz more positive, but uneven p orbitals, which aren't counted, often outweigh it.", "At Sc1, Sc2, Co and Zn, a coarser mesh of k-points may change the gradient by up to a quarter, or by 0.04 × 10²¹ V/m² where it is small."]}, "run_times": {"this_property": ["r²SCAN single point with electric field gradients, 2 runs (8 atoms, spin-polarised): 31 s (1,372 k-points) and 63 s (2,916 k-points) on 16 vCPUs (AMD EPYC).", "r²SCAN single point (8 atoms, 1,600 k-points, spin-polarised): 50 s on 16 vCPUs (AMD EPYC).", "Together these used 38 vCPU-minutes."]}}